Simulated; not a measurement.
{"formula": "Ca13Al14", "space_group": "C2/m", "property": "electric field gradients and quadrupole couplings", "method": {"name": "r²SCAN", "program": "dft", "known_error": "In our tests on 74 crystals, 83 quadrupole couplings of various elements lay typically 10% from the measured ones, and within 25% four times in five, though small ones can be far off."}, "notes": ["The gradients are for atoms at rest. Vzz is the tensor's principal value of largest size. A coupling is the size of eQVzz/h, for the isotope's tabulated quadrupole moment Q (Stone, IAEA, INDC(NDS)-0833, 2021). A site's number counts its element's sites in the structure's order."], "caution": "Some of these results are doubtful; see the notes after them.", "values": {"sites": {"Ca1": {"Vzz_1e21_V_per_m2": -1.28, "asymmetry": 0.55, "isotope": "43Ca", "quadrupole_coupling_size_MHz": 1.26, "highest_NQR_line_MHz": 0.262}, "Ca2": {"Vzz_1e21_V_per_m2": 1.95, "asymmetry": 0.64, "isotope": "43Ca", "quadrupole_coupling_size_MHz": 1.92, "highest_NQR_line_MHz": 0.394}, "Ca3": {"Vzz_1e21_V_per_m2": -1.0, "asymmetry": 0.32, "isotope": "43Ca", "quadrupole_coupling_size_MHz": 0.99, "highest_NQR_line_MHz": 0.21}, "Ca4": {"Vzz_1e21_V_per_m2": 1.56, "asymmetry": 0.72, "isotope": "43Ca", "quadrupole_coupling_size_MHz": 1.54, "highest_NQR_line_MHz": 0.312}, "Ca5": {"Vzz_1e21_V_per_m2": -1.01, "asymmetry": 0.91, "isotope": "43Ca", "quadrupole_coupling_size_MHz": 0.995, "highest_NQR_line_MHz": 0.194}, "Al1": {"Vzz_1e21_V_per_m2": -1.3, "asymmetry": 0.11, "Vzz_axis": "at 89° to its shortest bond (to Al)", "isotope": "27Al", "quadrupole_coupling_size_MHz": 4.61, "highest_NQR_line_MHz": 1.38}, "Al2": {"Vzz_1e21_V_per_m2": 1.36, "asymmetry": 0.43, "Vzz_axis": "at 84° to its shortest bond (to Al)", "isotope": "27Al", "quadrupole_coupling_size_MHz": 4.81, "highest_NQR_line_MHz": 1.4}, "Al3": {"Vzz_1e21_V_per_m2": -1.89, "asymmetry": 0.18, "Vzz_axis": "at 87° to its shortest bond (to Al)", "isotope": "27Al", "quadrupole_coupling_size_MHz": 6.68, "highest_NQR_line_MHz": 1.99}, "Al4": {"Vzz_1e21_V_per_m2": 0.84, "asymmetry": 0.09, "Vzz_axis": "along c", "isotope": "27Al", "quadrupole_coupling_size_MHz": 2.97, "highest_NQR_line_MHz": 0.891}, "Al5": {"Vzz_1e21_V_per_m2": 0.76, "asymmetry": 0.54, "Vzz_axis": "towards a neighbouring Al", "isotope": "27Al", "quadrupole_coupling_size_MHz": 2.68, "highest_NQR_line_MHz": 0.766}, "Al6": {"Vzz_1e21_V_per_m2": -0.69, "asymmetry": 0.84, "Vzz_axis": "at 25° to its shortest bond (to Al)", "isotope": "27Al", "quadrupole_coupling_size_MHz": 2.45, "highest_NQR_line_MHz": 0.664}}}, "structure": {"cell": {"a": 15.456, "b": 9.811, "c": 9.684, "beta": 108.32}, "sites": [["Ca", "2a", 0, 0, 0], ["Ca", "4i", 0.1958, 0, 0.5842], ["Ca", "4i", 0.4962, 0, 0.297], ["Ca", "8j", 0.1381, 0.2183, 0.2735], ["Ca", "8j", 0.1462, 0.2026, 0.8663], ["Al", "4g", 0, 0.355, 0], ["Al", "4h", 0, 0.2255, 0.5], ["Al", "4i", 0.0018, 0, 0.6566], ["Al", "4i", 0.2596, 0, 0.1566], ["Al", "4i", 0.3405, 0, 0.9328], ["Al", "8j", 0.1579, 0.3657, 0.5832]], "relaxed_in": "r²SCAN", "starting_structure": "a calculated one from the Materials Project"}, "ground_state": {"method": "r²SCAN", "program": "dft", "energy_above_hull_meV_per_atom": 2, "magnetic_order": "none"}, "notes_on_the_results": {"notes": ["By Löwdin's projections, Al1's p orbital along the axis of Vzz holds 1.02 electrons, and the two across it 0.80 each on average; Al2's p orbital along the axis of Vzz holds 0.76 electrons, and the two across it 0.85 each on average; Al3's p orbital along the axis of Vzz holds 1.06 electrons, and the two across it 0.77 each on average. These counts move charge from anions to cations, so they compare only between sites with like neighbours, and to about 0.03 electron. In our tests such counts followed large changes of a gradient, but not always those of about 10%.", "At Ca1, Ca2, Ca3, Ca4 and Ca5, a coarser mesh of k-points may change the gradient by up to a quarter, or by 0.04 × 10²¹ V/m² where it is small.", "Where the asymmetry is near 1, Vzz's sign and axis say little."]}, "run_times": {"this_property": ["r²SCAN single point with electric field gradients, 2 runs (27 atoms): 10 s (72 k-points) and 18 s (144 k-points) on 16 vCPUs (AMD EPYC).", "r²SCAN single point (27 atoms, 144 k-points): 35 s on 16 vCPUs (AMD EPYC).", "Together these used 17 vCPU-minutes."]}}